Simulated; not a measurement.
{"defect": "interstitial Si", "place": "4.3 Å into the amorphous SiO₂ from interface 1, strained Si₀.₇₅Ge₀.₂₅(001) under SiO₂", "stack": "SiO₂ on strained Si₀.₇₅Ge₀.₂₅(001)", "series": ["interstitial Si in a stack of SiO₂ on strained Si₀.₇₅Ge₀.₂₅(001), by its depth at interface 2, strained Si₀.₇₅Ge₀.₂₅(001) under SiO₂"], "model": "The clean cell has 208 atoms and is 10.9 × 10.9 Å in the plane. It repeats 18 Å of Si₀.₇₅Ge₀.₂₅ and 12 Å of amorphous SiO₂, with no vacuum. In the plane the Si₀.₇₅Ge₀.₂₅ has r²SCAN's lattice constant of Si (a = 5.444 Å). The alloy is ordered, but its atoms that bond to the film's anions are all Si, and so are those that bear H. Its band edges are those of a 16-atom cell of another order, which in r²SCAN lay within 0.06 eV (about 10% of the gap) of the mean of six random 64-atom ones. The film is one small, fully bonded network of about 2.2 g/cm³, which stands in for the glass. The channel's atoms with one, two and three bonds to O number 2, 5 and 2 at interface 1, and 2, 5 and 0 at interface 2. The cell has the bonds of a model of SiO₂ on Si(001). That is one of 48 networks that were annealed by switching bonds under a model of springs, with six H atoms on chosen sorts of site. The learned potential PET-MAD relaxed the lowest, and r²SCAN chose among eight for a low energy, a clean gap, a small field in the channel and a usual density. The cell was aged until 47 anneals and pushes with PET-MAD proposed nothing that r²SCAN put 0.01 eV lower. r²SCAN then relaxed its atoms and its period. A real interface has many local structures, and this is only one. The disorder of so small a cell leaves a built-in field of about 0.5 V/nm in the film, in HSE06, which shifts its levels with depth. The alloy's order has two planes of pure Si and two of half Ge in turn, which a trend with depth will follow. The three planes beside interface 2 have no Ge.", "method": "Plane-wave PAW DFT in our DFT code, with waves that fade out about a cutoff of 510 eV and end at 561, the one k-point (¼, ¼, ¼) and 0.01 eV of Gaussian smearing. The meta-GGA r²SCAN and the screened hybrid HSE06 each relaxed all the atoms, at a fixed lattice. The learned potential PET-MAD, which knows no charge, relaxed 80 starts near this site and proposed 32 forms. Rough neutral single points, and then the relaxed states' orbitals, suggested which charges could be stable with the Fermi level between about -1.7 and 2.4 eV on HSE06's scale below. No charge past ±4 was tried, nor past ±2 in a cell that differs from the clean one only by an O atom or an added H. r²SCAN relaxed the likeliest forms, and some that were built by rule, with the charge +2, +1, 0 or −1. In each charge that it held, it also relaxed any new form among the lowest two that another learned potential found from those forms and 32 or more distortions. That search had two rounds, whose starts and forms are counted together, repeats included. The second had more and other distortions, and handed up to twice as many forms to r²SCAN. HSE06 relaxed the lowest of them and further starts, with the charge +2, +1 or 0. Each charge's lowest state was then solved again, in every functional, with a free spin and a search for lower electronic states. A charge counts only if it stays at the defect. Its periodic images are removed by this study's own solution of Komsa and Pasquarello's model, with a Gaussian charge and a fitted dipole between layers of calculated permittivity, lined up at the far atoms. As a check, HSE06 relaxed each state again in a cell of twice the area, without that search. A layer's band edges are calculated apart, in the same functional on a k-mesh, and lined up by the potential at its inner atoms. They are the bulk material's, and lack a thin layer's confinement, though a monolayer's are those of the lone sheet. A crystal's have r²SCAN's shift from spin–orbit coupling, which nothing else has, and a glass's lie in the tails of its bands. No energy has vibrations or temperature.", "known_errors": "Against 10 measured levels of dangling bonds at Si and SiC under SiO₂, HSE06 was 0.58 eV off on average (28% of the gap). That failed our check, as it did no better between like cases than predicting no change. On Si its +1/0 levels were on average 0.31 eV too low (28%), and its 0/−1 levels 0.13 eV too high (12%). On SiC those of a C adatom over a second-layer C, which may not be the measured centre, were 2.01 eV too high (62%). Against 46 measured levels of main-group defects in bulk crystals, placed in the middle of such stacks' channels, HSE06 gave a value for 43, and was 0.13 eV off on average (7% of the gap). That missed our marks, but beat predicting no change between like cases. Against 24 measured levels of transition metals placed likewise, HSE06 was 0.18 eV off on average (13% of the gap). That passed our check. Against 9 measured levels in insulators, which are less surely assigned, HSE06 gave a value for 7, and was 0.54 eV off on average (8% of the insulator's calculated gap), mostly too low. That missed our marks, but beat predicting no change between like cases. Against 36 measured valence offsets at insulators, HSE06 was 0.73 eV off on average (36% of their size), mostly too low. That missed our marks, but beat predicting no change between like cases. HSE06's isotropic hyperfine couplings were a median of 22% from 9 measured ones. That missed our marks, but beat predicting no change between like cases. A 4×4 k-mesh moved r²SCAN's formation energies of seven defects by up to 0.03 eV (about 1%) in a stack on Si that is 12 Å wide, and a Si vacancy's by 0.18 eV (about 5%) in one of 11 Å. The search for forms had one round unless the method says two, and it can miss a lower one, above all in a glass. After one round, a harder search put some charge over 0.1 eV lower in r²SCAN in 18 of 70 random defects, by 0.55 eV on average (19% of those formation energies) and up to 1.3. After two, a third round did so in 8 of 50 others, by 0.47 eV on average (23% of those formation energies) and up to 1.0. A state with fewer than two unpaired electrons had our DFT code's light search for lower electronic states, and its standard one lowered none of 180 such states. In 139 defects, VASP's r²SCAN levels on the same structures differed by 0.02 eV on average (0.8% of the first layer's HSE06 gap).", "notes": ["The defect may have further levels in its own layer's wider gap, since a charge whose orbital lies in the bands of Si₀.₇₅Ge₀.₂₅ can't be kept on it here.", "In charge +2 it lies 6.1 Å into the amorphous SiO₂ from interface 2, strained Si₀.₇₅Ge₀.₂₅(001) under SiO₂.", "In charge +1 it lies 5.8 Å into the amorphous SiO₂ from interface 1, strained Si₀.₇₅Ge₀.₂₅(001) under SiO₂.", "At a level outside the gap of Si₀.₇₅Ge₀.₂₅, one of the two charges would in time give its carrier to those bands. It stays at the defect here, since this thin cell's gap is wider or its own atoms hold it."], "conventions": "Edges, levels and orbitals count from each functional's own valence edge of Si₀.₇₅Ge₀.₂₅, where that layer comes nearest to the defect. A formation energy has the Fermi level there, and exchanges atoms with Si. A solid element has its r²SCAN structure, a dense k-mesh, and no spin unless it's Cr, Mn, Fe, Co or Ni. Atoms keep their numbers in the clean stack. The near atoms' places count from the defect's centre, with z across the layers. Each is at its periodic image nearest that, so a bond may cross the cell's edge. An IAO charge is an atom's charge in our DFT code's intrinsic atomic orbitals. A distortion includes any shift of whole layers against each other, which so small a cell can exaggerate.", "band_edges_eV": {"HSE06": {"Si₀.₇₅Ge₀.₂₅": {"valence": 0.0, "conduction": 0.91}, "amorphous SiO₂": {"valence": -4.0, "conduction": 3.48}}, "HISS": {"Si₀.₇₅Ge₀.₂₅": {"valence": 0.0, "conduction": 1.17}, "amorphous SiO₂": {"valence": -4.52, "conduction": 4.03}}, "TASK": {"Si₀.₇₅Ge₀.₂₅": {"valence": 0.0, "conduction": 0.84}, "amorphous SiO₂": {"valence": -3.8, "conduction": 4.7}}, "r²SCAN": {"Si₀.₇₅Ge₀.₂₅": {"valence": 0.0, "conduction": 0.57}, "amorphous SiO₂": {"valence": -3.39, "conduction": 2.97}}, "G₀W₀ from HSE06, in the bulk crystal, on HSE06's scale, with no like correction to the defect's levels": {"known_error": "G₀W₀'s edges aren't shown to be better than the hybrids'. It has no vertex terms or vibrations, its gap of Si is 1.41 eV, or 26% over the 1.12 measured at room temperature, and a start from r²SCAN made seven crystals' gaps 6 to 15% narrower.", "Si₀.₇₅Ge₀.₂₅": {"valence": -0.55, "conduction": 0.63}}}, "lowest held charges as the Fermi level rises through the gap of Si₀.₇₅Ge₀.₂₅": {"HSE06": ["0"], "HISS": ["0"], "TASK": ["0"], "r²SCAN": ["0"]}, "charge_transition_levels": [{"charges": "+2/+1", "eV": {"HSE06": -1.44, "HISS": -1.45, "TASK": -1.71, "r²SCAN": -1.74}, "against Si₀.₇₅Ge₀.₂₅": {"under the valence edge": ["HSE06", "HISS", "TASK", "r²SCAN"]}, "in_HSE06": {"both_charges_can_be_the_lowest": true, "mass_weighted_distortion_angstrom_root_u": 13.0, "note": "The two charges differ in their bonds, so the distortion and any relaxation energy include that rebonding, which may have a barrier.", "from the edges of Si₀.₇₅Ge₀.₂₅, eV": {"over_valence": -1.44, "under_conduction": 2.35}, "from the edges of amorphous SiO₂, eV": {"over_valence": 2.55, "under_conduction": 4.92}, "at the fixed atoms of charge +2": {"relaxation_energy_eV": 2.55}, "eV in a cell of twice the area": -1.36}}, {"charges": "+1/0", "eV": {"HSE06": -0.5, "HISS": -0.23, "TASK": -1.33, "r²SCAN": -0.71}, "against Si₀.₇₅Ge₀.₂₅": {"under the valence edge": ["HSE06", "HISS", "TASK", "r²SCAN"]}, "in_HSE06": {"both_charges_can_be_the_lowest": true, "mass_weighted_distortion_angstrom_root_u": 19.1, "note": "The two charges differ in their bonds, so the distortion and any relaxation energy include that rebonding, which may have a barrier.", "from the edges of Si₀.₇₅Ge₀.₂₅, eV": {"over_valence": -0.5, "under_conduction": 1.41}, "from the edges of amorphous SiO₂, eV": {"over_valence": 3.49, "under_conduction": 3.98}, "eV in a cell of twice the area": -0.5}}], "U = E(q+1) + E(q−1) − 2E(q), in eV, by q": {"+1": {"HSE06": 0.94, "HISS": 1.22, "TASK": 0.37, "r²SCAN": 1.04}}, "charge_states": [{"charge": "+2", "formation_energy_eV": {"HSE06": 5.17, "HISS": 5.09, "r²SCAN": 5.59}, "in_HSE06": {"net_spin_moment_mu_B": 0, "atoms": [{"atom": "Si209", "bonds_angstrom": {"O193": 1.871, "O182": 1.943, "O194": 2.117}, "bond_angles_degrees": [77.2, 96.6, 105.6], "iao_charge": 1.0}], "new_bonds_angstrom": {"O182–Si209": 1.94, "O193–Si209": 1.87, "O194–Si209": 2.12}, "largest_move_of_a_host_atom_angstrom": {"within 5 Å": 0.37, "beyond": 0.24}, "localised_orbitals": [{"eV": 0.53, "spin": "both", "filling": 0.0, "share_on_the_near_atoms": 0.94, "largest_shares": {"Si209": 0.58}}, {"eV": 0.99, "spin": "both", "filling": 0.0, "share_on_the_near_atoms": 0.77, "largest_shares": {"Si209": 0.45, "O194": 0.1}}], "included_correction_for_periodic_images_eV": 0.64, "near_atoms_angstrom": {"O193": [-1.17, 0.3, 0.93], "Si209": [0.37, -0.17, 1.88], "Si137": [-1.28, 1.9, 0.13], "O201": [-0.57, 1.9, -1.28], "Si132": [-2.24, -0.84, 1.64], "O182": [-0.9, -1.55, 2.4], "O153": [-0.53, 2.71, 1.3], "O152": [-0.83, 0.09, -3.07], "O188": [-2.53, -1.23, -1.61], "Si125": [-0.35, 1.65, -2.94], "O149": [0.3, -3.33, 1.0], "O194": [0.22, 1.34, 3.35], "O198": [-2.81, 2.29, 0.0], "O158": [-3.01, -1.88, 0.75], "O173": [0.98, -3.17, -1.51], "O177": [3.21, -1.79, -1.27], "Si123": [-2.06, -0.96, -3.15], "Si118": [0.24, 2.94, 2.7]}}, "change of HSE06's formation energy in a cell of twice the area, eV": -0.11}, {"charge": "+1", "formation_energy_eV": {"HSE06": 3.73, "HISS": 3.64, "r²SCAN": 3.85}, "in_HSE06": {"net_spin_moment_mu_B": 1, "atoms": [{"atom": "Si209", "bonds_angstrom": {"O114": 1.885}, "iao_charge": 0.45}], "new_bonds_angstrom": {"O114–Si209": 1.89}, "largest_move_of_a_host_atom_angstrom": {"within 5 Å": 0.79, "beyond": 0.27}, "hirshfeld_spins": {"Si209": 0.75}, "hyperfine_couplings_MHz": [{"atom": "Si209", "isotope": "Si-29", "isotropic": 11.7, "principal_values": [-211.0, 117.3, 128.7]}, {"atom": "Si124", "isotope": "Si-29", "isotropic": -12.3, "principal_values": [-13.8, -11.9, -11.2]}, {"atom": "O162", "isotope": "O-17", "isotropic": -7.4, "principal_values": [-10.6, -5.8, -5.7]}, {"atom": "O147", "isotope": "O-17", "isotropic": -2.7, "principal_values": [-7.7, -0.8, 0.4]}], "localised_orbitals": [{"eV": -1.23, "spin": "up", "filling": 1.0, "share_on_the_near_atoms": 0.94, "largest_shares": {"Si209": 0.73}}, {"eV": 1.57, "spin": "down", "filling": 0.0, "share_on_the_near_atoms": 0.37, "largest_shares": {"Si209": 0.27}}, {"eV": 1.59, "spin": "down", "filling": 0.0, "share_on_the_near_atoms": 0.51, "largest_shares": {"Si209": 0.38}}], "included_correction_for_periodic_images_eV": 0.16, "near_atoms_angstrom": {"O193": [-1.37, 0.2, 0.63], "Si137": [-1.36, 1.76, 0.17], "O201": [-0.63, 2.0, -1.25], "Si132": [-2.11, -0.87, 1.61], "Si209": [2.37, 0.42, 1.56], "O153": [-0.73, 2.61, 1.4], "O152": [-0.88, 0.12, -3.02], "Si125": [-0.39, 1.67, -2.85], "O188": [-2.69, -1.19, -1.64], "O149": [0.36, -3.37, 1.06], "O173": [1.0, -3.14, -1.47], "O158": [-3.01, -1.92, 0.79], "O198": [-2.87, 2.29, -0.06], "O177": [3.17, -1.72, -1.18], "O194": [0.22, 1.47, 3.58], "Si123": [-2.11, -0.94, -3.13], "Si118": [0.13, 2.85, 2.74], "O114": [3.77, -0.78, 1.14]}}, "change of HSE06's formation energy in a cell of twice the area, eV": -0.03, "higher_forms_without_the_electronic_search": {"r²SCAN": [{"eV_higher": 0.48, "net_spin_moment_mu_B": 1, "new_bonds_angstrom": {"O193–Si209": 2.03, "O194–Si209": 2.1}}]}}, {"charge": "0", "formation_energy_eV": {"HSE06": 3.22, "HISS": 3.4, "r²SCAN": 3.14}, "in_HSE06": {"net_spin_moment_mu_B": 0, "atoms": [{"atom": "Si209", "bonds_angstrom": {"O193": 1.629, "Si137": 2.388}, "bond_angles_degrees": [95.1], "iao_charge": 0.49}, {"atom": "Si137", "bonds_angstrom": {"O198": 1.639, "O153": 1.665, "O201": 1.672, "Si209": 2.388}, "bond_angles_degrees": [100.8, 101.5, 103.5, 105.3, 120.0, 127.6], "iao_charge": 1.36, "iao_charge_in_the_clean_stack": 1.85}, {"atom": "O193", "bonds_angstrom": {"Si132": 1.597, "Si209": 1.629}, "bond_angles_degrees": [168.4], "iao_charge": -0.89, "iao_charge_in_the_clean_stack": -0.92}], "new_bonds_angstrom": {"Si137–Si209": 2.39, "O193–Si209": 1.63}, "broken_bonds_angstrom": {"Si137–O193": 3.01}, "largest_move_of_a_host_atom_angstrom": {"within 5 Å": 1.05, "beyond": 0.51}, "localised_orbitals": [{"eV": -0.71, "spin": "both", "filling": 1.0, "share_on_the_near_atoms": 0.91, "largest_shares": {"Si209": 0.46, "Si137": 0.21, "O193": 0.09}}], "included_correction_for_periodic_images_eV": 0.0, "near_atoms_angstrom": {"Si209": [0.0, 0.0, 0.0], "O193": [-1.04, -0.67, 1.06], "Si137": [-1.09, 2.12, -0.05], "O152": [-0.9, 0.39, -2.83], "O188": [-2.5, -1.17, -1.53], "O153": [-0.52, 2.83, 1.34], "Si132": [-2.26, -1.33, 1.85], "O201": [-0.65, 2.75, -1.54], "O149": [0.2, -3.35, 1.11], "O173": [0.96, -3.09, -1.42], "Si125": [-0.38, 1.96, -2.96], "O198": [-2.7, 2.42, -0.06], "O194": [0.46, 1.33, 3.39], "Si123": [-2.05, -0.77, -3.03], "O177": [3.23, -1.7, -1.36], "O158": [-3.24, -2.08, 0.8], "Si118": [0.31, 2.83, 2.74]}}, "change of HSE06's formation energy in a cell of twice the area, eV": -0.02, "higher_forms_without_the_electronic_search": {"r²SCAN": [{"eV_higher": 0.49, "net_spin_moment_mu_B": 0, "new_bonds_angstrom": {"Si116–Si209": 2.35, "O194–Si209": 1.69}, "broken_bonds_angstrom": {"Si116–O194": 2.73}}, {"eV_higher": 0.67, "net_spin_moment_mu_B": 0, "new_bonds_angstrom": {"Si118–Si209": 2.41, "O194–Si209": 1.63}, "broken_bonds_angstrom": {"Si118–O194": 3.19}}, {"eV_higher": 0.96, "net_spin_moment_mu_B": 0, "new_bonds_angstrom": {"O153–Si209": 1.89, "O176–Si209": 1.9, "O194–Si209": 1.65}, "broken_bonds_angstrom": {"Si118–O194": 3.4}}, {"eV_higher": 1.14, "net_spin_moment_mu_B": 0, "new_bonds_angstrom": {"Si141–Si209": 2.34, "O182–Si209": 1.67}, "broken_bonds_angstrom": {"Si141–O182": 2.75}}, {"eV_higher": 1.23, "net_spin_moment_mu_B": 0, "new_bonds_angstrom": {"Si116–Si139": 2.37, "O146–Si209": 1.65, "O194–Si209": 1.69}, "broken_bonds_angstrom": {"Si116–O194": 3.17, "Si139–O146": 3.09}}, {"eV_higher": 1.79, "net_spin_moment_mu_B": 0, "new_bonds_angstrom": {"O114–Si209": 1.92}}]}}], "to_add_to_HSE06's_formation_energies_eV": {"with Si from amorphous SiO₂ that is in equilibrium with the element O": 8.58}, "charges_tried_and_not_held": {"r²SCAN": {"−1": "an electron lay in the stack's own empty states, wholly or in part"}}, "agreement_of_the_functionals": {"formation_energies_of_one_sign": "3 of 3"}, "run_times": ["r²SCAN relaxation in our DFT code (208 atoms): 37 s on 16 vCPUs (AMD EPYC).", "search of the defect's forms with the learned potential PET-MAD, 2 runs (209 atoms): 357 to 424 s each on 16 vCPUs (AMD EPYC).", "r²SCAN single point with a search for lower states in our DFT code (208 atoms): 97 s on 16 vCPUs (AMD EPYC).", "r²SCAN rough single points on the proposed forms in our DFT code, 6 runs (209 atoms): 80 to 271 s each on 16 vCPUs (AMD EPYC 9755, Intel Xeon 6975P-C, Intel Xeon Platinum 8488C).", "r²SCAN relaxation in our DFT code, 28 runs (208 to 209 atoms): 11 to 29 s each on one H100.", "relaxations with a learned potential, and not DFT, 5 runs (209 atoms): 11 to 17 s each on one shared H100.", "r²SCAN single point with a search for lower states in our DFT code, 3 runs (209 atoms): 11 to 13 s each on one H100.", "HSE06 relaxation in our DFT code (208 atoms): 221 s on 16 vCPUs (AMD EPYC).", "HSE06 single point with a search for lower states in our DFT code, 5 runs (208 to 209 atoms): 29 to 50 s each on one H100.", "HSE06 relaxation in our DFT code, 8 runs (209 to 417 atoms): 16 to 76 s each on one H100.", "HISS single point with a search for lower states in our DFT code, 3 runs (209 atoms): 44 to 50 s each on one H100.", "HISS single point with a search for lower states in our DFT code (208 atoms): 58 s on one H200.", "TASK single point with a search for lower states in our DFT code, 3 runs (209 atoms): 13 to 14 s each on one H100.", "TASK single point with a search for lower states in our DFT code (208 atoms): 91 s on 16 vCPUs (AMD EPYC).", "HSE06 relaxation in our DFT code (416 atoms): 40 s on one H200."]}